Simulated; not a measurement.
{"formula": "Sr2InSn2", "space_group": "C2/m", "property": "orbital make-up of the electronic states", "method": {"name": "r²SCAN, with Löwdin's projections of the states", "program": "our DFT code", "known_error": "In our tests on 61 crystals, our DFT code and VASP agreed within 0.05 eV on a centre and 1 point on a share nine times in ten, but another choice of orbitals often changes a share by 10 to 60% of itself, and typically moves a centre by 0.1 eV, or by 0.3 for an early metal's d and 0.7 for a metal's p."}, "notes": ["Our DFT code projects the states on free atoms' orbitals, made orthogonal by Löwdin's method, and our own script averages over energy, so counts and shares are approximate.", "A shell's centre is the mean energy of the middle 80% of its filled states, over all its element's atoms, and its marks are the means around their 10% and 90% points. Its count includes its share of the bonds, so a formally empty shell has one too.", "Energies are from the Fermi level, and states are counted down to −17 eV. A shell may have gaps between its marks, so its centre is a mean and needn't be a level. Weight in a distant band can pull a mark far out, and the centre too.", "Densities of states are of both spins, and are converged to about 5%, except beside narrow peaks and in dips. Those at the Fermi level are averaged over about 0.1 eV, so beside a steep edge they take in its tail.", "The rest of the states lies in shells that aren't named, such as most elements' outer s, or in no orbital, as between the atoms. Most metals' empty p shells aren't projected on, so their neighbours' counts and shares take in part of that weight.", "The empty d shell of Sr is projected on for the shares, and not for the counts.", "The d shell of Sr is wide enough to take in part of the neighbours' states, so its weight at the Fermi level can be too high.", "These states are calculated without spin–orbit coupling, which would split In 5p and Sn 5p."], "structure": {"cell": {"a": 12.509, "b": 4.944, "c": 11.664, "beta": 116.14}, "sites": [["Sr", "4i", 0.0054, 0, 0.1732], ["Sr", "4i", 0.178, 0, 0.6051], ["In", "4i", 0.3045, 0, 0.1533], ["Sn", "4i", 0.3471, 0, 0.9214], ["Sn", "4i", 0.4638, 0, 0.6071]], "relaxed_in": "r²SCAN", "starting_structure": "a calculated one from the Alexandria database"}, "values": {"filled_shells": {"In 5s": {"electrons_per_atom": 1.3, "centre_eV": -5.98, "lower_mark_eV": -9.0, "upper_mark_eV": -2.6}, "In 5p": {"electrons_per_atom": 2.3, "centre_eV": -3.2, "lower_mark_eV": -7.9, "upper_mark_eV": -0.9}, "Sn 5s": {"electrons_per_atom": 1.6, "centre_eV": -7.26, "lower_mark_eV": -8.9, "upper_mark_eV": -3.4}, "Sn 5p": {"electrons_per_atom": 3.4, "centre_eV": -2.16, "lower_mark_eV": -5.1, "upper_mark_eV": -0.7}}, "states_at_the_fermi_level_per_eV_per_atom": 0.27, "mean_states_per_eV_per_atom_in_ranges_from_the_fermi_level": {"−1.5 to 0 eV": 0.44, "−0.3 to 0 eV": 0.25, "0 to 0.3 eV": 0.41, "0 to 1.5 eV": 0.54}, "shares_at_the_fermi_level_percent": {"Sn 5p": 38, "Sr 4d": 34, "In 5p": 10, "In 5s": 5, "Sn 5s": 4, "the rest": 8}, "states_at_the_fermi_level_per_eV_per_atom_of_its_element": {"Sr 4d": 0.23, "In 5s": 0.064, "In 5p": 0.14, "Sn 5s": 0.026, "Sn 5p": 0.26}}, "ground_state": {"method": "r²SCAN", "program": "our DFT code", "energy_above_hull_meV_per_atom": 43, "magnetic_order": "none"}, "notes_on_the_results": {"notes": ["Within 1.5 eV of the Fermi level the density of states, per eV and atom and averaged over about 0.1 eV, is highest (0.74) at the lower end of that range. Within 1.5 eV of the Fermi level it is lowest (0.24) at −0.05 eV."]}, "run_times": {"this_property": ["Our DFT code, r²SCAN single point with density of states, 2 runs (10 atoms, 8×8×8 k-mesh, 15×15×15 k-mesh for the density of states): 1.9 to 2.1 min each on 16 vCPUs (AMD EPYC).", "Of these, the runs added for the analysis of the shells (methods run: r²SCAN) used 34 vCPU-minutes.", "Of these, the runs added for the analysis of the Fermi level (methods run: r²SCAN) used 30 vCPU-minutes.", "A calculation may also rest on runs that weren't added for it."]}}